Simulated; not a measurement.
{"formula": "Cs2Ho2NpSe6", "space_group": "C2/m", "property": "relaxed structure and formation energy", "method": {"name": "r²SCAN+rVV10", "program": "our DFT code", "known_error": "On compounds of Pa to Cm in our tests, with or without rVV10, it missed over 50 measured formation enthalpies by 0.07 to 0.08 eV per atom and 147 volumes by 2.2% on average."}, "notes": ["A learned potential took the relaxation's first steps, and DFT finished it. No distortion of lower symmetry was looked for, except any that an order of spins or orbitals brings, so the crystal may be unstable against one.", "The values with spin–orbit coupling rest on a further run, with no atom moved and the spins started along c. All the others leave it out. With Pa to Cm we haven't tested the coupling's effect on the formation energy against measurement, and it can differ much between functionals and between programs.", "The hull is built from a list of measured and predicted phases of these elements, in the same method. Most of those were relaxed by a learned potential and then loosely by DFT, which in a few left the potential's cell as it was.", "A label such as Se1 counts that element's sites, in the structure's order.", "Our list of phases has no other structure of this formula, so none was compared.", "Ho is calculated as trivalent, with its 4f electrons held in the core, so their moment and levels are left out. Its PAW file is pslibrary's, regenerated with an added f projector that was set by agreement with VASP.", "Holding 4f in the core leaves false steps in formation energy from one lanthanide to the next. The energy above the hull mostly cancels these steps. A frozen 4f shell overstates the lanthanides' contraction. In our r²SCAN tests against measured cells, insulators' volumes were typically 2% too large with Pr or Nd and 1 to 2% too small with Dy to Tm, against 0.5% too large with Y, La or Lu.", "A partly filled 5f shell has several states in r²SCAN, and a calculation can end in one that is up to 0.1 eV per atom above the lowest, with another gap and another ranking of the magnetic orders.", "The moments on neptunium are the spins alone, without the orbital moment, which opposes the spin and is usually as large or larger. The real moments on neptunium, and their order, may be quite different, or they may vanish.", "Neptunium has no stable isotope, so this crystal is radioactive.", "In our tests on compounds of Th, Pa and U, spin–orbit coupling's change in the formation energy was up to 0.08 eV per atom more positive in VASP than in our DFT code.", "With spin–orbit coupling a gap in r²SCAN+rVV10 is usually too narrow, so it needn't be nearer the real one than the gap without.", "Its values with spin–orbit coupling are our DFT code's without it, plus the changes that VASP finds in r²SCAN, since our DFT code can't add it with our PAW files that hold 4f electrons in the core.", "r²SCAN+rVV10 can choose the wrong magnetic order, or give one to a crystal that really has none."], "structure": {"cell": {"a": 7.148, "b": 12.393, "c": 8.815, "beta": 105.95}, "sites": [["Cs", "4g", 0, 0.1682, 0], ["Ho", "4h", 0, 0.3332, 0.5], ["Np", "2c", 0, 0, 0.5], ["Se", "4i", 0.2698, 0, 0.3168], ["Se", "8j", 0.228, 0.1653, 0.6834]], "relaxed_in": "r²SCAN+rVV10", "before_relaxation": {"source": "a calculated one from the Alexandria database", "space_group": "C2/m", "cell": {"a": 7.237, "b": 12.532, "c": 8.935, "beta": 106.02}, "sites": [["Cs", "4g", 0, 0.1685, 0], ["Ho", "4h", 0, 0.3332, 0.5], ["Np", "2c", 0, 0, 0.5], ["Se", "4i", 0.2683, 0, 0.3189], ["Se", "8j", 0.2267, 0.1649, 0.6814]]}}, "values": {"formation_energy_eV_per_atom": -1.935, "energy_above_hull_meV_per_atom": 0, "band_gap_eV": 1.47, "gap_is_direct": true, "least_direct_gap_eV": 1.47, "density_g_per_cm3": 5.78, "volume_Å3_per_atom": 34.13, "magnetic_order_without_4f_moments": "antiferromagnetic", "kind_of_order_is_decided_in_this_method": true, "net_moment_without_4f_moments_μB_per_formula_unit": 0.0, "formation_energy_with_spin_orbit_eV_per_atom": -1.918, "band_gap_with_spin_orbit_eV": 1.27, "dimensions_of_bonding": 3, "is_polar": false, "nearest_neighbours_Å": {"Np–Se": 2.83, "Ho–Se": 2.85, "Cs–Se": 3.58}, "neighbours": {"Cs": "6 Se (2 at 3.58, 2 at 3.59 and 2 at 3.60 Å)", "Ho": "6 Se (4 at 2.85 and 2 at 2.86 Å) [HoSe₆ octahedron, angles 86 to 93°]", "Np": "6 Se (4 at 2.83 and 2 at 2.84 Å) [NpSe₆ octahedron]", "Se1": "1 Np at 2.84 Å, 2 Ho at 2.85 Å and 2 Cs at 3.59 Å", "Se2": "1 Np at 2.83 Å, 2 Ho at 2.85 and 2.86 Å and 2 Cs at 3.58 and 3.60 Å"}, "lowest_mixture_of_other_formulas": [{"formula": "CsHoSe2", "space_group": "P6_3/mmc", "share_of_atoms": 0.727, "formation_energy_eV_per_atom": -2.042, "structure_is_by_analogy": true}, {"formula": "NpSe2", "space_group": "Pbcm", "share_of_atoms": 0.273, "formation_energy_eV_per_atom": -1.643, "structure_is_by_analogy": true}], "energy_above_that_mixture_meV_per_atom": -2}, "notes_on_the_results": {"notes": ["Through its 6 Se, Ho shares edges with 3 Ho and 3 Np. Through its 6 Se, Np shares edges with 6 Ho. That count leaves out Cs.", "The formation energy is relative to bcc Cs, hcp Ho (taken without spin, though weak 5d moments would lower that metal by about 20 meV per atom in r²SCAN with 4f frozen), α-Np and trigonal Se.", "The spins lie 7.1 Å or more apart and hardly couple, so they would be paramagnetic at all but the lowest temperatures.", "Its gap is called direct or indirect in the zone of the magnetic cell, which is twice as large as the crystal's primitive cell and folds its bands. r²SCAN puts the filled 5f levels of neptunium too high and the empty ones too low, so the real gap may be much wider than r²SCAN's.", "In VASP's r²SCAN, the gap with spin–orbit coupling is 1.29 eV, against 1.49 eV without it. Its band edges weren't searched for again with spin–orbit coupling, so its gap with that may be too wide."]}, "run_times": {"relaxation_and_ground_state": ["The learned potential PET-OMat, first guess at the structure, which DFT may not use (11 atoms): 7 s on 4 vCPUs (AMD EPYC).", "Our DFT code, r²SCAN+rVV10 single point, 6 runs (11 atoms, spin-polarised): from 61 s (30 k-points, light settings) to 2.1 min (24 k-points) on 4 vCPUs (Intel Xeon), summing to 8.0 min.", "Our DFT code, r²SCAN+rVV10 single point, 8 runs (spin-polarised): from 25 s (22 atoms, 15 k-points, light settings) to 1.9 min (22 atoms, 72 k-points) on 16 vCPUs (Intel Xeon), summing to 9.4 min.", "Our DFT code, r²SCAN+rVV10 relaxation (11 atoms, 24 k-points, spin-polarised, 6 steps): 1.8 min on 16 vCPUs (Intel Xeon).", "Our DFT code, r²SCAN+rVV10 single point with band energies, 2 runs (22 atoms, 72 k-points, spin-polarised): 3.2 min (bands at 60 k-points) and 3.2 min (bands at 44 k-points) on 16 vCPUs (Intel Xeon)."]}}